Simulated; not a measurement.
{"material": "amorphous SiO₂/largely crystalline HfO₂ with an oxide layer of 75% Dy and 25% La", "family": "dipole layers between amorphous silica and largely crystalline hafnia", "design": {"dopant": "La", "codopant": "Dy", "share": 75}, "added_cations_1e14_per_cm2": {"Dy": 5.44, "La": 1.81}, "method": "Learned potentials made this structure. NEP89 quenched the two films, and PET-MAD relaxed them, and then, with every mass set to 25 u, melted the middle of the stack at 5000 K, held it at 3200 K for 4.5 ps, cooled it to 1400 K in 9 ps and then to 100 K, and relaxed it. r²SCAN in our DFT code at 500 eV (PAW, Γ point, dipole correction) then relaxed it for up to 12 steps, towards 0.12 eV/Å. Atoms tagged 0 stayed where the potentials put them, and those tagged 2 moved as one body. The undoped stacks' and crystalline oxides' values were calculated beforehand in our DFT code, with the same PAW files. A threshold shift is the vacuum step of a blank, which is the same stack with a layer of HfO₂, less this stack's. The learned potential is poor for open 4f shells, so it melted Y in place of Dy, and only the DFT relaxation tells the two apart. There Dy is trivalent, with its 4f electrons held in the core, so their levels are left out of the gap.", "check_against_measurements": "This method missed its check: for six elements, differences between mean shifts were 0.32 V off, where 0.25 was allowed and predicting no change gives 0.44. That supports a large change's direction, and not its size. The other quantities are unchecked. Measured with Dy alone, in other stacks: about −0.25 V from a 1 nm cap, of which an unknown share reached the interface (Van Elshocht et al., Journal of Vacuum Science and Technology B 27, 209, 2009).", "limits": "There is no silicon channel, gate metal or fixed charge, and the layer was put at the interface by hand. The potentials have no explicit long-range electrostatics. PET-MAD's energies favour large dipoles more than r²SCAN's do, so it probably exaggerates differences between layers. The slab's free faces can set its gap. The melt's height is fixed by an assumed volume for each oxide, which the added thickness mostly repeats.", "note": "This is one small glass. Its step scatters from glass to glass by 0.6 to 1.2 V, depending on the layer, so only the mean of many is a prediction. A state's shares are as our DFT code divides it among the atoms, and another division would give other shares.", "caution": "Some of these results are doubtful; see the notes after them.", "zero_of_the_shifts": "The blank only adds HfO₂ to HfO₂, which should shift nothing, yet its vacuum step lies 0.26 ± 0.05 V from that of the stack with no layer, for an unknown cause. So the zero of these shifts is unsure by about that much, and those from the blank were mostly more negative than the measured ones.", "threshold_shift_of_all_cells_V": {"mean": -0.403, "standard_error": 0.076, "cells": 128, "mean_from_the_stack_with_no_layer": -0.138}, "r2SCAN": {"vacuum_step_hafnia_less_silica_eV": -0.503, "slab_gap_eV": 4.141, "highest_filled_state_shares": {"Si": 0.0, "O": 0.95, "Hf": 0.04, "Dy": 0.0, "La": 0.0}, "lowest_empty_state_shares": {"Si": 0.02, "O": 0.58, "Hf": 0.1, "Dy": 0.16, "La": 0.13}, "threshold_shift_V": -1.123, "largest_force_left_eV_per_angstrom": 0.059, "dopants": {"Dy": {"effective_coordination_number": 5.21, "oxygen_bond_angstrom": 2.232, "share_of_its_oxygens_on_Si": 0.27, "share_of_its_oxygens_on_Hf": 0.59}, "La": {"effective_coordination_number": 4.32, "oxygen_bond_angstrom": 2.331, "share_of_its_oxygens_on_Si": 0.25, "share_of_its_oxygens_on_Hf": 0.5}}, "Si_O_Si_bridges": 45, "oxygens_on_one_Si": 6, "O_O_bonds": 0}, "structure_from_the_learned_potentials": {"cell_angstrom": [10.5, 10.5, 29.0], "elements": "Si Si O O Si O O Si O Si Si Si O O O O Si Si O O O O Si O O O O O Si O Si O O O O O Si O Si O Si O O O O O O O O O Si O Si Si Si Si O Si O O O O O Si Si O O O O O O Si O O O O O O Hf O O O O O Hf O O Hf O Hf O O Hf O O O Hf Hf O Hf Hf O O Hf O O O O Hf Hf O Hf Hf Hf O O O O Hf O O O O O O O Hf O Hf Hf O O Hf O O O O Hf Hf Hf O Hf O O O O O Dy La O La O O O O O Dy Dy O Dy Dy O O Dy", "tags": "10011110111001011101001010100101101010011100011111101000111000010011101011221221211222222111112112122221121222212121111222111111212221212121112211111111111111111111", "positions_angstrom": [[6.782, 6.31, 12.651], [10.06, 7.42, 6.11], [2.42, 7.739, 7.248], [3.54, 8.214, 9.611], [0.348, 0.022, 13.613], [0.499, 3.497, 9.174], [5.997, 5.923, 9.56], [6.4, 3.985, 6.656], [5.82, 9.974, 10.519], [2.21, 1.77, 11.85], [7.903, 2.618, 11.235], [7.18, 6.887, 5.804], [9.618, 8.591, 7.162], [6.391, 9.983, 13.168], [2.889, 2.609, 8.172], [0.664, 9.439, 9.608], [0.302, 3.722, 10.762], [7.307, 4.958, 9.29], [6.654, 5.325, 5.714], [0.127, 5.295, 11.161], [2.307, 5.9, 5.452], [6.117, 7.909, 5.073], [4.852, 5.45, 10.621], [0.992, 3.598, 6.646], [4.161, 4.203, 9.847], [8.722, 7.001, 5.244], [8.274, 5.886, 12.164], [6.251, 1.048, 8.22], [8.091, 9.01, 7.526], [5.664, 5.166, 12.048], [3.432, 8.661, 8.098], [2.054, 0.876, 10.467], [1.25, 1.271, 13.078], [0.709, 1.144, 8.094], [7.165, 3.752, 10.348], [4.889, 4.062, 7.226], [9.305, 6.2, 10.954], [2.571, 5.163, 7.927], [4.986, 8.916, 5.698], [9.694, 7.738, 10.924], [1.587, 0.166, 9.074], [1.31, 9.499, 14.398], [0.806, 8.001, 5.206], [0.138, 6.085, 6.871], [6.625, 2.439, 6.075], [6.391, 7.687, 11.907], [7.742, 1.227, 10.433], [6.721, 6.158, 14.228], [9.492, 2.932, 11.304], [8.633, 5.82, 9.543], [3.251, 7.92, 11.153], [2.778, 10.134, 8.091], [0.347, 8.834, 11.066], [1.266, 2.675, 7.981], [3.678, 4.028, 8.292], [6.469, 0.862, 6.595], [3.655, 6.354, 11.224], [5.727, 9.201, 11.973], [7.198, 2.576, 12.684], [7.447, 4.266, 7.855], [7.717, 10.283, 6.539], [4.834, 8.659, 7.304], [3.55, 8.438, 5.011], [6.865, 0.223, 9.536], [1.484, 5.181, 6.701], [7.299, 7.582, 7.289], [1.63, 3.258, 11.516], [7.86, 9.543, 9.018], [10.334, 9.84, 12.196], [5.354, 0.035, 5.67], [4.119, 8.876, 12.1], [2.321, 7.546, 5.633], [0.155, 2.799, 18.254], [7.849, 0.876, 20.259], [3.691, 4.339, 23.938], [6.137, 7.834, 23.985], [5.166, 0.669, 19.674], [6.456, 6.082, 22.173], [7.573, 0.834, 22.453], [2.835, 0.672, 16.433], [3.736, 6.079, 21.977], [10.375, 9.481, 18.024], [2.653, 5.993, 18.366], [8.99, 9.581, 21.976], [7.574, 4.333, 22.459], [8.944, 7.834, 23.934], [3.69, 0.835, 23.928], [2.325, 7.831, 22.455], [6.132, 0.829, 23.978], [1.322, 4.37, 18.803], [4.941, 9.058, 17.81], [1.803, 7.925, 16.647], [9.246, 9.608, 19.868], [10.35, 0.815, 19.983], [8.938, 0.836, 23.93], [5.398, 2.546, 18.065], [1.304, 7.711, 18.607], [10.238, 6.082, 23.562], [6.652, 4.573, 16.512], [2.325, 4.333, 22.459], [4.99, 9.58, 23.557], [6.455, 2.584, 22.171], [1.21, 9.582, 22.175], [6.62, 4.312, 18.522], [10.409, 4.366, 20.256], [6.136, 4.329, 23.989], [7.936, 6.039, 18.332], [8.984, 2.587, 21.977], [4.987, 6.08, 23.565], [2.322, 0.834, 22.458], [3.735, 2.59, 21.978], [9.232, 6.075, 19.899], [7.576, 7.831, 22.459], [4.037, 2.504, 19.824], [1.206, 6.081, 22.168], [5.13, 7.849, 20.098], [7.395, 0.527, 16.462], [7.932, 2.65, 18.372], [9.303, 2.597, 19.872], [8.942, 4.339, 23.935], [3.738, 9.579, 21.972], [1.205, 2.582, 22.168], [2.675, 0.902, 20.273], [7.168, 7.768, 16.556], [0.106, 5.989, 18.252], [2.616, 4.319, 20.373], [6.583, 7.787, 18.575], [7.826, 7.76, 20.3], [10.237, 9.581, 23.564], [4.011, 6.055, 19.874], [0.887, 7.83, 23.985], [0.881, 0.834, 23.986], [4.987, 2.582, 23.564], [5.12, 4.261, 19.982], [0.885, 4.33, 23.985], [7.86, 4.364, 20.298], [3.694, 7.833, 23.927], [3.98, 9.522, 19.85], [10.236, 2.582, 23.562], [3.353, 9.256, 16.514], [10.348, 7.85, 20.059], [6.823, 0.963, 18.369], [6.461, 9.58, 22.165], [8.984, 6.084, 21.976], [7.748, 9.542, 18.476], [1.699, 8.055, 11.63], [3.724, 1.943, 12.271], [4.996, 3.256, 13.266], [1.377, 7.354, 14.502], [2.579, 7.736, 20.305], [4.893, 6.123, 15.855], [5.441, 1.938, 14.831], [9.527, 0.296, 14.53], [2.768, 2.855, 18.252], [3.839, 4.262, 14.961], [9.759, 7.442, 15.327], [8.248, 6.031, 16.032], [1.364, 0.912, 18.353], [3.796, 7.97, 15.047], [7.294, 0.995, 14.311], [4.026, 2.499, 16.307], [2.506, 9.468, 18.48], [5.359, 6.095, 18.263], [8.895, 9.322, 16.362]]}, "structure_after_r2SCAN": {"cell_angstrom": [10.5, 10.5, 29.0], "elements": "Si Si O O Si O O Si O Si Si Si O O O O Si Si O O O O Si O O O O O Si O Si O O O O O Si O Si O Si O O O O O O O O O Si O Si Si Si Si O Si O O O O O Si Si O O O O O O Si O O O O O O Hf O O O O O Hf O O Hf O Hf O O Hf O O O Hf Hf O Hf Hf O O Hf O O O O Hf Hf O Hf Hf Hf O O O O Hf O O O O O O O Hf O Hf Hf O O Hf O O O O Hf Hf Hf O Hf O O O O O Dy La O La O O O O O Dy Dy O Dy Dy O O Dy", "tags": "10011110111001011101001010100101101010011100011111101000111000010011101011221221211222222111112112122221121222212121111222111111212221212121112211111111111111111111", "positions_angstrom": [[6.867, 6.229, 12.617], [10.06, 7.42, 6.11], [2.42, 7.739, 7.248], [3.603, 8.177, 9.589], [0.555, -0.063, 13.58], [0.546, 3.502, 9.183], [6.064, 5.889, 9.573], [6.4, 3.985, 6.656], [5.886, 9.96, 10.524], [2.325, 1.755, 11.828], [8.041, 2.582, 11.22], [7.18, 6.887, 5.804], [9.618, 8.591, 7.162], [6.555, 9.887, 13.126], [2.889, 2.609, 8.172], [0.708, 9.416, 9.584], [0.407, 3.708, 10.776], [7.381, 4.945, 9.295], [6.654, 5.325, 5.714], [0.212, 5.286, 11.124], [2.307, 5.9, 5.452], [6.117, 7.909, 5.073], [4.919, 5.411, 10.628], [0.992, 3.598, 6.646], [4.189, 4.2, 9.834], [8.722, 7.001, 5.244], [8.349, 5.831, 12.087], [6.251, 1.048, 8.22], [8.091, 9.01, 7.526], [5.745, 5.087, 12.032], [3.432, 8.661, 8.098], [2.084, 0.886, 10.444], [1.407, 1.23, 13.072], [0.709, 1.144, 8.094], [7.31, 3.744, 10.361], [4.889, 4.062, 7.226], [9.386, 6.181, 10.898], [2.571, 5.163, 7.927], [4.986, 8.916, 5.698], [9.756, 7.721, 10.908], [1.594, 0.172, 9.071], [1.535, 9.395, 14.297], [0.806, 8.001, 5.206], [0.138, 6.085, 6.871], [6.625, 2.439, 6.075], [6.441, 7.607, 11.89], [7.83, 1.227, 10.373], [6.884, 6.025, 14.186], [9.629, 2.88, 11.317], [8.715, 5.819, 9.478], [3.337, 7.898, 11.134], [2.778, 10.134, 8.091], [0.424, 8.799, 11.043], [1.266, 2.675, 7.981], [3.678, 4.028, 8.292], [6.469, 0.862, 6.595], [3.748, 6.338, 11.244], [5.82, 9.142, 11.957], [7.385, 2.494, 12.68], [7.447, 4.266, 7.855], [7.717, 10.283, 6.539], [4.834, 8.659, 7.304], [3.55, 8.438, 5.011], [6.902, 0.227, 9.529], [1.484, 5.181, 6.701], [7.299, 7.582, 7.289], [1.738, 3.257, 11.532], [7.888, 9.542, 9.011], [10.462, 9.831, 12.162], [5.354, 0.035, 5.67], [4.2, 8.858, 12.077], [2.321, 7.546, 5.633], [0.558, 2.516, 18.176], [8.278, 0.606, 20.169], [4.146, 4.047, 23.848], [6.591, 7.541, 23.896], [5.585, 0.388, 19.621], [6.911, 5.789, 22.084], [8.028, 0.541, 22.364], [3.246, 0.431, 16.371], [4.19, 5.786, 21.888], [10.784, 9.205, 17.924], [3.098, 5.698, 18.247], [9.444, 9.289, 21.887], [8.028, 4.04, 22.37], [9.398, 7.542, 23.844], [4.144, 0.542, 23.839], [2.779, 7.538, 22.365], [6.586, 0.537, 23.889], [1.729, 4.085, 18.74], [5.366, 8.804, 17.742], [2.238, 7.671, 16.549], [9.68, 9.327, 19.775], [10.772, 0.532, 19.906], [9.392, 0.543, 23.84], [5.785, 2.264, 17.994], [1.727, 7.429, 18.513], [10.692, 5.789, 23.473], [6.957, 4.316, 16.4], [2.779, 4.04, 22.37], [5.444, 9.287, 23.467], [6.91, 2.291, 22.081], [1.664, 9.29, 22.086], [7.037, 4.033, 18.414], [10.836, 4.078, 20.184], [6.59, 4.036, 23.899], [8.365, 5.76, 18.188], [9.438, 2.294, 21.887], [5.441, 5.788, 23.475], [2.776, 0.541, 22.368], [4.189, 2.297, 21.889], [9.655, 5.787, 19.793], [8.031, 7.539, 22.369], [4.458, 2.228, 19.755], [1.66, 5.789, 22.078], [5.569, 7.582, 20.024], [7.66, 0.242, 16.384], [8.333, 2.363, 18.264], [9.711, 2.314, 19.774], [9.396, 4.047, 23.845], [4.192, 9.287, 21.883], [1.659, 2.29, 22.078], [3.103, 0.611, 20.187], [7.546, 7.559, 16.481], [0.545, 5.707, 18.184], [3.056, 4.044, 20.284], [7.017, 7.516, 18.509], [8.267, 7.458, 20.199], [10.691, 9.288, 23.474], [4.436, 5.777, 19.792], [1.341, 7.537, 23.895], [1.335, 0.541, 23.897], [5.441, 2.29, 23.474], [5.556, 3.983, 19.883], [1.339, 4.037, 23.896], [8.294, 4.088, 20.183], [4.148, 7.54, 23.838], [4.402, 9.239, 19.775], [10.69, 2.29, 23.472], [3.79, 9.042, 16.458], [10.782, 7.573, 19.961], [7.203, 0.684, 18.308], [6.915, 9.288, 22.076], [9.438, 5.791, 21.887], [8.17, 9.278, 18.394], [1.779, 8.012, 11.581], [3.858, 1.891, 12.179], [5.205, 3.1, 13.229], [1.716, 7.232, 14.397], [3.014, 7.441, 20.203], [5.117, 5.897, 15.884], [5.696, 1.748, 14.744], [9.765, 0.176, 14.536], [3.158, 2.563, 18.205], [4.114, 4.054, 14.928], [10.088, 7.218, 15.22], [8.517, 5.825, 15.862], [1.782, 0.629, 18.307], [4.176, 7.804, 14.937], [7.546, 0.832, 14.283], [4.37, 2.293, 16.279], [2.927, 9.188, 18.397], [5.788, 5.839, 18.202], [9.258, 9.102, 16.284]]}, "notes_on_the_results": {"known_limit": "Where our DFT code holds a lanthanide's 4f shell in the core, it uses pslibrary's PAW files with an added f projector. That projector was set by agreement with VASP, so a repeat in VASP isn't wholly independent. "}, "run_times": ["melt and quench of 2 cells with the learned potential PET-MAD, 64 runs (164 atoms): 2,496 to 7,906 s each on 4 vCPUs (AMD EPYC, Intel Xeon).", "r²SCAN relaxation in our DFT code, 128 runs (164 atoms): 144 to 1,318 s each on 16 vCPUs (AMD EPYC, Intel Xeon).", "HSE06 single point in our DFT code, 4 runs (164 atoms): 440 to 667 s each on 16 vCPUs (AMD EPYC)."]}